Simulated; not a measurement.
{"formula": "C26H34Cl4NOPPd", "space_group": "P1", "property": "band gap", "method": {"name": "HSE06, without phonons or spin–orbit coupling, but for the values that name the coupling", "program": "dft", "known_error": ""}, "notes": ["If this gap lies between the filled and the empty d levels of Pd, excitations within that shell can absorb light far below it.", "Coordinates of k are in the reciprocal axes of the conventional cell."], "structure": {"cell": {"a": 8.186, "b": 8.725, "c": 9.841, "alpha": 92.59, "beta": 101.18, "gamma": 96.25}, "sites": [["N", "1a", 0.006, -0.0046, 0.0005], ["H", "1a", 0.0033, 0.5212, 0.9801], ["H", "1a", 0.0731, 0.7926, 0.9127], ["H", "1a", 0.116, 0.4185, 0.8774], ["H", "1a", 0.1685, 0.9722, 0.7639], ["H", "1a", 0.1886, 0.4304, 0.1873], ["H", "1a", 0.1967, 0.23, 0.2075], ["H", "1a", 0.2363, 0.7295, 0.4416], ["H", "1a", 0.2878, 0.3221, 0.0777], ["H", "1a", 0.2535, 0.0637, 0.5673], ["H", "1a", 0.3042, 0.0223, 0.3425], ["H", "1a", 0.3348, 0.2547, 0.6325], ["H", "1a", 0.3504, 0.9543, 0.12], ["H", "1a", 0.4387, 0.7808, 0.5564], ["H", "1a", 0.4278, 0.0979, 0.7082], ["H", "1a", 0.4172, 0.4643, 0.8387], ["H", "1a", 0.4034, 0.6705, 0.0176], ["H", "1a", 0.4752, 0.1061, 0.0594], ["H", "1a", 0.5589, 0.934, 0.1061], ["H", "1a", 0.549, 0.8406, 0.8043], ["H", "1a", 0.6313, 0.2853, 0.8851], ["H", "1a", 0.6144, 0.7012, 0.2385], ["H", "1a", 0.6926, 0.2722, 0.6536], ["H", "1a", 0.685, 0.9903, 0.9075], ["H", "1a", 0.6696, 0.6012, 0.7122], ["H", "1a", 0.6838, 0.9664, 0.7271], ["H", "1a", 0.7894, 0.7308, 0.9392], ["H", "1a", 0.7837, 0.7354, 0.6266], ["H", "1a", 0.8347, 0.5296, 0.2806], ["H", "1a", 0.8894, 0.6062, 0.7337], ["H", "1a", 0.8945, 0.3889, 0.842], ["H", "1a", 0.96, 0.4076, 0.4573], ["H", "1a", 0.9669, 0.3245, 0.6182], ["H", "1a", 0.9588, 0.9527, 0.6679], ["H", "1a", 1.0273, 0.224, 0.4799], ["Pd", "1a", 0.9855, 0.9378, 0.1957], ["C", "1a", 0.0135, 0.1302, 0.9519], ["C", "1a", 0.0146, 0.2845, 0.0274], ["C", "1a", 0.0378, 0.9758, 0.7707], ["C", "1a", 0.1836, 0.3182, 0.1324], ["C", "1a", 0.33, 0.6946, 0.5249], ["C", "1a", 0.3688, 0.1397, 0.6096], ["C", "1a", 0.4313, 0.0804, 0.3742], ["C", "1a", 0.4852, 0.1465, 0.5092], ["C", "1a", 0.4762, 0.0159, 0.1333], ["C", "1a", 0.5074, 0.4781, 0.9361], ["C", "1a", 0.5009, 0.5947, 0.0356], ["C", "1a", 0.537, 0.0847, 0.279], ["C", "1a", 0.629, 0.3783, 0.9616], ["C", "1a", 0.618, 0.6113, 0.1598], ["C", "1a", 0.6493, 0.2192, 0.5489], ["C", "1a", 0.6742, 0.9049, 0.8205], ["C", "1a", 0.702, 0.1564, 0.3229], ["C", "1a", 0.7479, 0.3944, 0.0864], ["C", "1a", 0.7608, 0.2242, 0.4587], ["C", "1a", 0.7416, 0.5125, 0.185], ["C", "1a", 0.7869, 0.6776, 0.7234], ["C", "1a", 0.8067, 0.7938, 0.848], ["C", "1a", 0.8702, 0.2804, 0.1078], ["C", "1a", 0.9378, 0.2992, 0.5062], ["C", "1a", 0.9861, 0.8772, 0.8831], ["C", "1a", 1.0054, 0.411, 0.9244], ["P", "1a", 0.8493, 0.1383, 0.2125], ["O", "1a", 0.0225, 0.1334, 0.8187], ["Cl", "1a", 0.1399, 0.7276, 0.1777], ["Cl", "1a", 0.234, 0.6676, 0.6719], ["Cl", "1a", 0.3987, 0.5221, 0.4674], ["Cl", "1a", 0.9516, 0.8709, 0.4125]], "relaxed_in": "r²SCAN+rVV10", "starting_structure": "a measured one from the Crystallography Open Database"}, "values": {"band_gap_eV": 3.64, "gap_type": "indirect, but nearly direct", "valence_top_at": "zone-boundary point k = (0, 0, 0.5)", "conduction_bottom_at": "zone-boundary point k = (0, 0.5, 0)", "least_direct_gap_eV": 3.67, "least_direct_gap_at": "zone-boundary point k = (0, 0.5, 0)", "band_gap_with_spin_orbit_eV": 3.62}, "ground_state": {"method": "r²SCAN+rVV10", "program": "dft", "energy_above_hull_meV_per_atom": 159, "band_gap_eV": 2.73, "magnetic_order": "none"}, "notes_on_the_results": {"notes": ["The gap with spin–orbit coupling is HSE06's, less the 0.02 eV that the coupling takes from the gap in r²SCAN on this structure."]}, "run_times": {"this_property": ["HSE06 single point with band energies (68 atoms, 18 k-points, bands at 6 k-points): 82 s on 32 vCPUs (Intel Xeon).", "r²SCAN single point, 2 runs (68 atoms): 12 s (18 k-points) and 60 s (60 k-points) on 16 vCPUs.", "r²SCAN single point with band energies, 2 runs (68 atoms, 18 k-points): 89 s (bands at 66 k-points) and 91 s (bands at 95 k-points) on 16 vCPUs (Intel Xeon).", "r²SCAN+SOC single point with band energies (68 atoms, 18 k-points, with a search for the band edges over many further k-points): 6.0 min on 16 vCPUs (Intel Xeon).", "Together these used 3.4 vCPU-hours.", "Of these, the runs added for a study of the band edges with spin–orbit coupling (methods run: r²SCAN, r²SCAN+SOC) used 2.7 vCPU-hours.", "A calculation may also rest on runs that weren't added for it."]}}